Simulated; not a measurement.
{"formula": "RbBrF6", "space_group": "R-3m", "property": "spin–orbit splittings at the band edges", "method": {"name": "r²SCAN with spin–orbit coupling", "program": "dft", "known_error": "In our tests on 11 semiconductors with no atom heavier than tellurium, r²SCAN's split-off energies were typically 5% under the measured ones (in Carrier and Wei, arXiv:cond-mat/0403409), while its gaps are usually too narrow, and its spin splittings have had only one test against measurement (Sakano et al., arXiv:1205.3005)."}, "notes": ["The bands, and so the gap, were made self-consistent with spin–orbit coupling, with no atom moved.", "The crystal has an inversion, which with time reversal keeps every level twofold, so no band's spins are split.", "Coordinates of k are in the reciprocal axes of the conventional cell.", "The remaining notes are on the crystal's structure and ground state.", "The gap of a halide in r²SCAN is typically 25 to 35% too narrow, by our tests."], "values": {"r²SCAN_gap_without_the_coupling_eV": 4.23, "r²SCAN_gap_with_the_coupling_eV": 4.02, "valence_top_at": "near k = (0, 0, 0.88)", "conduction_bottom_at": "near k = (0, 0.04, 0.71)", "valence_spin_splitting_meV": 0, "valence_spin_splitting_coefficient_α_eV_Å": 0, "conduction_spin_splitting_meV": 0, "conduction_spin_splitting_coefficient_α_eV_Å": 0}, "structure": {"cell": {"a": 7.761, "c": 7.575}, "sites": [["Rb", "3a", 0, 0, 0], ["Br", "3b", 0, 0, 0.5], ["F", "18h", 0.1127, 0.8873, 0.6469]], "relaxed_in": "r²SCAN", "starting_structure": "a calculated one from the Materials Cloud three-dimensional crystals database, as copied in the data set Massive Atomic Diversity"}, "ground_state": {"method": "r²SCAN", "program": "dft", "energy_above_hull_meV_per_atom": 0, "magnetic_order": "none"}, "notes_on_the_results": {"notes": ["Without the coupling, the conduction edge at the zone-boundary point k = (0.5, 0, 0.5) has three levels within 419 meV. With it, the second pair of levels there lies 365 meV higher than the first, and the third 684 meV higher. The closest fit to one threefold level has a split-off energy of 440 meV. That doesn't count as a value, since levels so far apart may be unrelated, and fit by chance.", "Without the coupling, the valence edge isn't a threefold level that lies clear of the other bands, so it gets no split-off energy."]}, "run_times": {"this_property": ["r²SCAN+SOC single point with band energies (8 atoms, 108 k-points, with a search for the band edges over many further k-points): 5 s on 16 vCPUs (AMD EPYC)."]}}